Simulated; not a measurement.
{"formula": "AcNpO5", "space_group": "Immm", "property": "Mössbauer parameters", "of": {"nucleus": "237Np"}, "method": {"name": "r²SCAN", "program": "dft", "known_error": "In our tests its isomer shifts missed 6 measured ones by 6 mm/s on average, of a range of 92."}, "notes": ["The parameters are for atoms at rest. They are calculated with harder PAW data than usual. Velocities are for the γ ray of 59.54 keV. The coupling is eQVzz, for the ground level's tabulated quadrupole moment Q of +3886 mb (Stone, IAEA, INDC(NDS)-0833, 2021).", "The isomer shift is against NpAl₂, from the density at the nucleus by a straight line that is fitted to the measured shifts of 6 sites. So few sites, of which only one is in a metal, make the known error itself unsure. The one of Np(VI) was missed by 16 mm/s when it was left out of the fit. We haven't compared this nucleus's calculated couplings with measured ones.", "Spin–orbit coupling is left out, which can move the gradients at and beside Np. In our tests it moved some heavy elements' by next to nothing, and Bi's in Bi₂Se₃ by over half.", "The remaining notes are on the crystal's structure and ground state.", "Where empty 5f levels set the gap, that in r²SCAN can be far narrower than a hybrid functional's, and we haven't tested it against measurement.", "With spin–orbit coupling a gap in r²SCAN is usually too narrow, so it needn't be nearer the real one than the gap without."], "values": {"sites": {"Np": {"isomer_shift_mm_per_s": -83, "quadrupole_coupling_mm_per_s": 108.35, "Vzz_1e21_V_per_m2": 55.4, "asymmetry": 0.5, "Vzz_axis": "along c (towards a neighbouring O)"}}}, "structure": {"cell": {"a": 4.241, "b": 6.831, "c": 8.757}, "sites": [["Ac", "2a", 0, 0, 0], ["Np", "2c", 0.5, 0.5, 0], ["O", "2d", 0.5, 0, 0.5], ["O", "4h", 0, 0.2949, 0.5], ["O", "4i", 0, 0, 0.2845]], "relaxed_in": "r²SCAN", "starting_structure": "a calculated one from the Alexandria database"}, "ground_state": {"method": "r²SCAN", "program": "dft", "energy_above_hull_meV_per_atom": 0, "magnetic_order": "none"}, "run_times": {"this_property": ["r²SCAN single point with electric field gradients (7 atoms, 288 k-points, 800 eV cutoff): 30 s on 4 vCPUs (AMD EPYC)."]}}